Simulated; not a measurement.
{"material": "amorphous C₅₈B₄₂ at 1.859 g/cm³", "nominal_atomic_percent": {"B": 42.0, "C": 58.0}, "how_its_cells_were_made": "Learned potentials (NEPs) cooled 6 melts of about 100 atoms (starting temperature 3200 to 3400 K) at 7.2 to 29 K/ps, at the stated density. Of several coolings of each, the amorphous one of lowest energy was annealed by the learned potential PET-MAD. The amorphous ones were 4 from NEP89. VASP, in r²SCAN+rVV10 without spin, then relaxed each glass's atoms at 0 K. Springs hindered gas molecules from forming while it was hot. The density is an input. So fast a quench leaves far more dangling bonds than a real film has, and the composition may really crystallise or unmix.", "cell": "Number 3 of 4. One cell's values scatter about the glass's.", "atoms_in_the_cell": {"B": 42, "C": 58}, "structure": {"method": "A learned potential's quench, last relaxed in r²SCAN+rVV10 by our DFT code.", "cubic_cell_side_angstrom": 10.092, "positions_angstrom": {"B": [[3.61, 2.06, 7.08], [5.43, 8.98, 9.16], [5.48, 2.22, 0.71], [5.84, 9.08, 4.17], [8.43, 9.84, 0.84], [7.99, 0.06, 8.49], [2.4, 7.84, 5.1], [3.29, 6.91, 3.02], [1.99, 4.05, 4.9], [2.95, 2.6, 3.11], [1.04, 7.85, 1.42], [1.76, 2.99, 1.16], [2.49, 4.77, 8.63], [6.31, 9.57, 6.55], [3.73, 3.56, 7.86], [8.08, 2.5, 2.09], [4.73, 6.32, 5.06], [5.39, 0.91, 8.39], [9.72, 4.04, 0.57], [0.03, 8.84, 5.27], [8.53, 5.45, 5.19], [1.12, 9.11, 9.65], [9.89, 1.4, 10.07], [7.21, 1.99, 10.06], [0.58, 9.91, 7.97], [0.45, 5.43, 7.0], [2.41, 1.22, 9.31], [3.61, 0.61, 8.18], [4.08, 8.63, 6.32], [10.05, 4.04, 3.25], [8.29, 1.66, 4.3], [1.5, 5.78, 4.27], [4.32, 0.64, 4.86], [4.99, 8.49, 1.62], [2.96, 5.95, 6.41], [0.23, 6.43, 9.52], [5.05, 3.42, 9.05], [5.16, 5.12, 7.93], [7.71, 7.5, 2.41], [8.09, 5.18, 8.98], [6.8, 4.44, 1.25], [3.94, 4.42, 1.8]], "C": [[3.66, 1.42, 2.42], [2.4, 3.88, 2.27], [2.6, 8.66, 9.78], [5.04, 9.42, 2.86], [3.22, 9.26, 7.48], [7.13, 6.26, 3.14], [8.39, 8.71, 3.27], [6.07, 8.4, 0.47], [6.41, 9.79, 8.13], [7.38, 8.96, 4.37], [1.92, 7.24, 3.72], [2.55, 7.95, 0.91], [7.64, 9.29, 5.7], [7.22, 6.02, 4.59], [7.37, 7.96, 0.82], [1.44, 4.44, 3.39], [4.02, 1.87, 1.14], [6.82, 2.82, 1.3], [3.57, 5.19, 7.6], [9.64, 5.05, 9.52], [9.19, 9.78, 7.54], [3.74, 9.06, 8.91], [8.99, 5.55, 6.63], [5.88, 2.1, 9.23], [2.94, 2.78, 4.69], [9.35, 3.44, 1.95], [2.9, 2.39, 0.21], [4.29, 5.97, 3.68], [8.74, 2.86, 4.87], [8.73, 8.37, 0.39], [0.27, 2.65, 0.89], [5.5, 4.96, 9.5], [0.96, 0.59, 9.36], [7.83, 5.4, 7.45], [9.03, 4.09, 4.56], [8.33, 10.0, 2.37], [1.55, 5.31, 5.79], [5.11, 9.51, 5.51], [6.43, 5.44, 6.93], [9.82, 8.4, 3.78], [0.76, 7.88, 2.99], [8.33, 0.91, 9.82], [3.66, 7.22, 5.84], [4.38, 4.41, 0.26], [4.34, 0.48, 3.27], [8.2, 1.15, 2.93], [6.3, 5.26, 2.48], [4.95, 5.09, 2.76], [3.37, 3.63, 9.52], [3.57, 1.86, 5.54], [1.45, 8.79, 5.84], [0.9, 5.34, 8.54], [6.16, 5.85, 5.56], [3.65, 7.68, 1.73], [6.88, 5.04, 9.95], [1.77, 9.28, 7.12], [0.01, 7.89, 0.11], [8.97, 9.34, 6.22]]}}, "density": {"method": "It's an input.", "g_per_cm3": 1.86}, "pressure": {"method": "The static pressure at that density, in r²SCAN+rVV10 by our DFT code.", "known_error": "It was within 1.5 GPa of VASP's in 19 films. It depends on the quench, and isn't a prediction of a deposited film's stress.", "gpa": -8.2}, "thermal_conductivity": {"method": "Calculated by the harmonic theory of Allen and Feldman, in r²SCAN+rVV10 without spin, by our plane-wave PAW DFT code. That relaxed the cell's atoms again at its volume, to 0.003 eV/Å, and found its force constants by perturbation theory, at 500 eV and the k-point (¼, ¼, ¼). They were interpolated to 4×4×4 wavevectors. The long-ranged forces of the Born charges are left out in this cell, where the filled and empty levels at that k-point, which may be a defect's, lie within 0.5 eV, and the levels there are smeared by 0.05 eV. A mode's diffusivity sums its couplings to the others by the heat flux, and we gave that sum's delta function a Gaussian's standard deviation of 2.3 meV, which is four spacings of the lower half of the modes. The modes have Bose–Einstein statistics, and the structure is frozen at every temperature. Anharmonicity, the long free paths of sound waves, any electrons' heat and a film's interfaces are left out.", "known_error": "It failed its check, and can read far too low. For 17 films of silicon nitride, silicon and carbon at room temperature, it gave a median 0.7 of the measured value, and 0.4 to 1.0 for eight in ten. It told them apart no better than one constant does. Hydrogenated silicon came out at a third of the measured value, and a bulk diamond-like carbon at under a tenth. Three carbon films read 0.8 to 1.5 at room temperature, and 0.4 to 0.9 at 100 K.", "cautions": ["Some of these results are doubtful; see the notes after them."], "at_300_k_w_per_m_k": 1.6, "along_x_y_and_z_at_300_k_w_per_m_k": [1.94, 0.958, 1.89], "by_temperature_w_per_m_k": {"100 K": 0.42, "150 K": 0.758, "200 K": 1.08, "250 K": 1.37, "300 K": 1.6, "400 K": 1.92, "500 K": 2.13, "600 K": 2.26}, "notes_on_the_results": {"cautions": ["In this cell, halving or doubling the Gaussian changes the value at 100 K by 18%."]}}, "notes_on_the_results": {"remarks": ["2 of the 6 melts ended with crystallites or stacked layers, and are left out."]}, "run_times": ["r²SCAN+rVV10 relaxation, perturbation theory and Allen–Feldman sums in our DFT code (100 atoms): 354 s on 16 vCPUs (AMD EPYC)."]}